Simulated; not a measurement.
{"formula": "NbFeP", "space_group": "Pnma", "property": "Seebeck coefficient against doping and temperature", "of": {"carriers": "electrons"}, "method": {"name": "Boltzmann equation at a constant relaxation time, on HSE06's bands with spin–orbit coupling, as our own script fitted them to its levels and r²SCAN's", "program": "The DFT code and BoltzTraP2 26.3.1", "known_error": "In our tests on five undoped semimetals at 300 K, it had the wrong sign in two, and missed the measured coefficients by 8 to 79 μV/K, while it gave another, Fe₂VAl, a false gap of about 1 eV. In later tests with the DFT code on ScAs and WSi₂, whose bands overlap by over 1 eV, it had the right signs, and missed their small coefficients by up to 7 μV/K. Our only test on a doped crystal whose bands overlap by over 0.1 eV in r²SCAN was Cu₃SbSe₄, which is really a semiconductor, and there it missed measured coefficients by up to 370 μV/K."}, "notes": ["BoltzTraP2 interpolated the bands from 799 k-points that symmetry leaves distinct, and misses further points near the edges by about 4 meV.", "Each mass is that of one parabolic band with as many electrons and the same conductivity or Seebeck coefficient. Those are of the electrons alone, and count the undoped crystal's own among them.", "The values without an axis are for grains of all orientations side by side.", "While one sign of carrier conducts, the coefficient depends on how the relaxation time changes with energy, and not on its length. The second set of values has scattering in proportion to the density of states, which in doped crystals missed measurements by more, nearly always falling short, and sometimes had the wrong sign. Among undoped semimetals it had the measured sign in CoSi, NbP, NbAs, TaAs and ScAs, but on r²SCAN's bands not in Fe₂VAl.", "Doping only moves the Fermi level in the static crystal's bands, which is crude at 10²¹ per cm³. Phonon drag and polarons are left out, and whether the crystal can be so doped or so heated isn't calculated."], "caution": "Some of these results are doubtful; see the notes after them.", "structure": {"cell": {"a": 6.12, "b": 3.577, "c": 6.892}, "sites": [["Nb", "4c", 0.0201, 0.25, 0.1774], ["Fe", "4c", 0.1407, 0.25, 0.5628], ["P", "4c", 0.2792, 0.25, 0.8828]], "relaxed_in": "r²SCAN", "starting_structure": "a calculated one from the Materials Project"}, "values": {"seebeck_coefficient_microvolt_per_K": null}, "ground_state": {"method": "r²SCAN", "program": "dft", "energy_above_hull_meV_per_atom": 0, "magnetic_order": "none"}, "notes_on_the_results": {"notes": ["The fit to HSE06's levels misses by more than our check allows. So the figures are only a guide, and aren't counted as this crystal's values.", "The bands are r²SCAN's, corrected by a fit to HSE06's own levels at 66 k-points. Near the edges the fit misses a point that is left out of it by about 32 meV, on average.", "The bands have an overlap of 0.65 eV, against an overlap of 0.42 eV in r²SCAN with spin–orbit coupling. A narrow gap or an overlap can change much with the method, and these results with it. HSE06 was made self-consistent on a thin k-mesh, which can widen a narrow gap by about 0.05 eV.", "Within 0.3 eV of their bottom, the conduction bands have minima at a point near k = (0.22, 0, 0.4) (4 valleys) and at a point near k = (0.25, 0, 0) (2 valleys, 0.18 eV higher). Here k is in the reciprocal axes of the conventional cell. Near the conduction band's bottom the fit misses one of HSE06's own levels by 41 meV, so a valley there may be only the fit's, and the electrons' masses and coefficients may be well off. Valleys with a barrier of under 15 meV between them count as one.", "If the real crystal has a gap, even HSE06 may leave it too narrow or closed, since the structure was relaxed without one, which can move the bonds that set it.", "The undoped crystal's own electrons and holes change the coefficient by 10 μV/K or more up to 10²¹ per cm³ at 300 K, up to 10²¹ at 600 K and up to 10²¹ at 900 K, and the second set's often at heavier doping and lower temperature too. Those values hang on the overlap, and on giving electrons and holes the same relaxation time.", "The undoped values hang on the overlap, and the coefficient above all on the assumption that electrons and holes have the same relaxation time. At 300 K the two sets disagree even in its sign, so the bands alone don't settle it.", "The highest power factor is sought among the dopings of 10¹⁷ to 10²¹ per cm³ that give the coefficient the carriers' own sign, and leave the Fermi level within 0.5 eV of the overlap. At 900 K it is still rising at one of those limits. At 300, 600 and 900 K its coefficient is under 100 μV/K in size, so the carriers' own conduction of heat would leave a poor thermoelectric."]}, "run_times": {"this_property": ["r²SCAN+SOC single point with band energies, 14 runs (12 atoms, 360 k-points): from 22 s (bands at 5 k-points) to 68 s (bands at 84 k-points) on 16 vCPUs, summing to 8.7 min.", "Gaussian-process model of a hybrid's correction to the bands, 5 runs: 2 to 3 s each on 4 vCPUs (Intel Xeon), summing to 14 s.", "HSE06+SOC single point with band energies, 5 runs (12 atoms, 45 k-points, light settings): from 7.3 min (bands at 9 k-points) to 12 min (bands at 12 k-points) on 16 vCPUs (AMD EPYC), summing to 45 min.", "BoltzTraP2, band interpolation and Boltzmann transport (12 atoms, 15 bands, 799 irreducible k-points): 31 s on 4 vCPUs (Intel Xeon).", "BoltzTraP2, band interpolation and search for valleys (12 atoms, 15 bands, 799 irreducible k-points): 24 s on 4 vCPUs (Intel Xeon).", "Together these used 14 vCPU-hours."]}}